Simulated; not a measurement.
{"formula": "Ta3Cr", "space_group": "Immm", "property": "plasma frequency and Fermi velocity", "method": {"name": "r²SCAN", "program": "The DFT code and BoltzTraP2 26.3.1", "known_error": "In our tests on 28 metals, its plasma frequencies missed the measured ones by 13% in the median and were mostly too high, most of all in the magnets Fe and FeSn, at 1.7 and 2.6 times the measured."}, "notes": ["BoltzTraP2 interpolated the bands from 3306 irreducible k-points. The sums over the Fermi surface are at 300 K, without spin–orbit coupling. The plasma frequency is Drude's, unscreened. All electrons are taken to have one mean free path λ, which isn't calculated. Correlations that make electrons heavier are left out.", "The remaining notes are on the crystal's structure and ground state.", "r²SCAN puts the magnetic metals Cr, Fe and Co too low in energy beside many of their compounds, so one that has been made can seem unstable, most of all where that element is among its competing phases."], "values": {"plasma_frequency_eV": 6.0, "rms_fermi_velocity_1e5_m_per_s": 4.99, "resistivity_times_mean_free_path_1e-16_ohm_m2": 7.25, "lowest_plasma_frequency_eV": 4.61, "highest_plasma_frequency_eV": 7.2, "resistivity_times_mean_free_path_along_best_axis_1e-16_ohm_m2": 4.92, "resistivity_times_mean_free_path_along_worst_axis_1e-16_ohm_m2": 11.8}, "structure": {"cell": {"a": 3.172, "b": 4.59, "c": 9.03}, "sites": [["Ta", "2a", 0, 0, 0], ["Ta", "4j", 0.5, 0, 0.2671], ["Cr", "2c", 0.5, 0.5, 0]], "relaxed_in": "r²SCAN", "starting_structure": "a calculated one from the Alexandria database"}, "ground_state": {"method": "r²SCAN", "program": "dft", "energy_above_hull_meV_per_atom": 96, "magnetic_order": "none"}, "notes_on_the_results": {"notes": ["The plasma frequency is 7.20 eV along a, 5.90 along b and 4.61 along c, with a root mean square of 6.00. On their own k-mesh, these sums have 0.91 states per eV and atom at the Fermi level.", "The resistivity times λ is 4.92 × 10⁻¹⁶ Ω m² along a, 7.94 along b and 11.8 along c, with a harmonic mean of 7.25."]}, "run_times": {"this_property": ["r²SCAN single point with band energies, 5 runs (4 atoms, 648 k-points): from 12 s (bands at 454 k-points) to 15 s (bands at 320 k-points) on 4 vCPUs (Intel Xeon), summing to 65 s.", "r²SCAN single point with band energies, 3 runs (4 atoms, 648 k-points): from 8 s (bands at 1,178 k-points) to 11 s (bands at 1,653 k-points) on 16 vCPUs (Intel Xeon), summing to 28 s.", "BoltzTraP2, band interpolation and Boltzmann transport, 3 runs (4 atoms, 5 bands): from 9 s (188 irreducible k-points) to 12 s (1,178 irreducible k-points) on 4 vCPUs (Intel Xeon), summing to 31 s.", "BoltzTraP2, band interpolation and Boltzmann transport (4 atoms, 5 bands, 3,306 irreducible k-points): 39 s on 32 vCPUs (AMD EPYC).", "Together these used 35 vCPU-minutes."]}}